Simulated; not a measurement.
{"formula": "Ni4GaAl3", "space_group": "P4/mmm", "property": "plasma frequency and Fermi velocity", "method": {"name": "r²SCAN", "program": "The DFT code and BoltzTraP2 26.3.1", "known_error": "In our tests on 28 metals, its plasma frequencies missed the measured ones by 13% in the median and were mostly too high, most of all in the magnets Fe and FeSn, at 1.7 and 2.6 times the measured."}, "notes": ["BoltzTraP2 interpolated the bands from 1309 irreducible k-points. The sums over the Fermi surface are at 300 K, without spin–orbit coupling. The plasma frequency is Drude's, unscreened. All electrons are taken to have one mean free path λ, which isn't calculated. Correlations that make electrons heavier are left out."], "values": {"plasma_frequency_eV": 6.98, "rms_fermi_velocity_1e5_m_per_s": 7.45, "resistivity_times_mean_free_path_1e-16_ohm_m2": 7.65, "lowest_plasma_frequency_eV": 6.77, "highest_plasma_frequency_eV": 7.09, "resistivity_times_mean_free_path_along_best_axis_1e-16_ohm_m2": 7.41, "resistivity_times_mean_free_path_along_worst_axis_1e-16_ohm_m2": 8.17}, "structure": {"cell": {"a": 2.872, "c": 11.423}, "sites": [["Ni", "2g", 0, 0, 0.1255], ["Ni", "2g", 0, 0, 0.3751], ["Ga", "1c", 0.5, 0.5, 0], ["Al", "1d", 0.5, 0.5, 0.5], ["Al", "2h", 0.5, 0.5, 0.2505]], "relaxed_in": "r²SCAN", "starting_structure": "a calculated one from the Alexandria database"}, "ground_state": {"method": "r²SCAN", "program": "dft", "energy_above_hull_meV_per_atom": 8, "magnetic_order": "none"}, "notes_on_the_results": {"notes": ["The plasma frequency is 7.09 eV in the ab plane and 6.77 along c, with a root mean square of 6.98. On their own k-mesh, these sums have 0.40 states per eV and atom at the Fermi level.", "The resistivity times λ is 7.41 × 10⁻¹⁶ Ω m² in the ab plane and 8.17 along c, with a harmonic mean of 7.65."]}, "run_times": {"this_property": ["r²SCAN single point with band energies, 2 runs (8 atoms, 484 k-points): 13 s (bands at 90 k-points) and 20 s (bands at 207 k-points) on 4 vCPUs (Intel Xeon).", "r²SCAN single point with band energies, 5 runs (8 atoms, 484 k-points): from 7 s (bands at 540 k-points) to 13 s (bands at 1,309 k-points) on 16 vCPUs (AMD EPYC), summing to 50 s.", "BoltzTraP2, band interpolation and Boltzmann transport, 4 runs (8 atoms): from 11 s (5 bands, 540 irreducible k-points) to 20 s (5 bands, 1,309 irreducible k-points) on 4 vCPUs, summing to 55 s.", "Together these used 19 vCPU-minutes."]}}